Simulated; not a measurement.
{"material": "amorphous SiO₂/largely crystalline HfO₂ with an oxide layer of Sn, at 3.6×10¹⁴ cations/cm²", "family": "thinner and thicker dipole layers between amorphous silica and largely crystalline hafnia", "design": {"dopant": "Sn", "codopant": null, "share": 50, "cations": 4}, "added_cations_1e14_per_cm2": {"Sn": 3.63}, "method": "Learned potentials made this structure. NEP89 quenched the two films, and PET-MAD relaxed them, and then, with every mass set to 25 u, melted the middle of the stack at 5000 K, held it at 3200 K for 4.5 ps, cooled it to 1400 K in 9 ps and then to 100 K, and relaxed it. r²SCAN at 500 eV (PAW, Γ point, dipole correction) then relaxed it for up to 12 steps, towards 0.12 eV/Å. Atoms tagged 0 stayed where the potentials put them, and those tagged 2 moved as one body. The undoped stacks' and crystalline oxides' values were calculated beforehand in the DFT code, with the same PAW files. A threshold shift is the vacuum step of a blank, which is the same stack with a layer of HfO₂, less this stack's. The blank's layer has as many cations as this one. What HSE06 adds to the blank is taken from a blank with eight. No cell was tested for whether bonds still join the silica to the hafnia.", "check_against_measurements": "At this dose the method failed its check. With La, Al and Y, mean shifts from the blank were 0.165 V off, where predicting no shift gives 0.166, though the three came out in the measured order. From the stack with no layer, which wasn't the check's zero, they were 0.05 V off. The measured values were interpolated or scaled from other doses, and the other elements and quantities are unchecked at this one. No measured shift was compared for Sn.", "limits": "There is no silicon channel, gate metal or fixed charge, and the layer was put at the interface by hand. The potentials have no explicit long-range electrostatics. PET-MAD's energies favour large dipoles more than r²SCAN's do, so it probably exaggerates differences between layers. The slab's free faces can set its gap. The melt's height is fixed by an assumed volume for each oxide, which the added thickness mostly repeats.", "note": "This is one small glass. Its step scatters from glass to glass by 0.6 to 1.2 V, depending on the layer, so only the mean of many is a prediction. A state's shares are as the DFT code divides it among the atoms, and another division would give other shares.", "zero_of_the_shifts": "The blank only adds HfO₂ to HfO₂, which should shift nothing, yet its vacuum step lies 0.21 ± 0.05 V from that of the stack with no layer, for an unknown cause. So the zero of these shifts is unsure by about that much, and those from the blank were mostly more negative than the measured ones. This layer's mean shift is negative from the blank and positive from the stack with no layer, so the calculation doesn't show which way it moves a threshold.", "threshold_shift_of_all_cells_V": {"mean": -0.082, "standard_error": 0.066, "cells": 118, "mean_from_the_stack_with_no_layer": 0.111}, "r2SCAN": {"vacuum_step_hafnia_less_silica_eV": -1.093, "slab_gap_eV": 3.305, "highest_filled_state_shares": {"O": 0.96, "Si": 0.01, "Hf": 0.02, "Sn": 0.01}, "lowest_empty_state_shares": {"O": 0.56, "Si": 0.07, "Hf": 0.02, "Sn": 0.34}, "threshold_shift_V": -0.157, "largest_force_left_eV_per_angstrom": 0.084, "dopants": {"Sn": {"effective_coordination_number": 4.85, "oxygen_bond_angstrom": 1.999, "share_of_its_oxygens_on_Si": 0.56, "share_of_its_oxygens_on_Hf": 0.56}}, "Si_O_Si_bridges": 41, "oxygens_on_one_Si": 14, "O_O_bonds": 0}, "structure_from_the_learned_potentials": {"cell_angstrom": [10.5, 10.5, 28.0], "elements": "O O Si O O O O O O Si Si Si Si O O Si O Si O O O Si Si O O Si O O Si O O O O Si O Si Si O O Si O O O O O O O O Si O O O Si O O O O Si Si Si Si O Si Si O O O O O Si O O Hf O O Hf O Hf Hf O O O Hf Hf O O Hf O Hf O Hf O O O Hf O Hf O O O O O Hf O O O O O O O O O O O O O O O O Hf O O Hf Hf O O O Hf O O Hf Hf O O O Hf O O Hf Hf O Hf Hf Hf O O Sn O O Sn O Sn O O O Sn", "tags": "110010010100100011101110111010101001111001101001011001010110000100111010212121212121211122222212111112212222111211112111111211222211222212212122111111111111", "positions_angstrom": [[1.134, 4.496, 11.463], [3.518, 4.329, 10.236], [0.344, 5.976, 6.237], [9.718, 9.804, 5.426], [5.091, 2.132, 10.264], [4.152, 6.838, 7.924], [7.251, 0.693, 5.31], [9.172, 6.312, 11.351], [0.529, 8.757, 7.544], [8.671, 2.412, 11.473], [0.458, 9.596, 8.917], [3.5, 6.407, 6.497], [6.194, 6.471, 12.846], [6.832, 5.11, 6.787], [0.654, 3.058, 7.969], [5.507, 4.121, 6.656], [7.041, 10.192, 9.813], [8.514, 10.091, 10.549], [7.828, 5.673, 9.137], [6.113, 8.684, 7.93], [2.965, 2.197, 8.721], [4.179, 3.11, 9.344], [8.033, 5.385, 10.72], [4.323, 5.068, 6.04], [0.677, 8.21, 12.36], [1.853, 8.189, 11.305], [7.496, 7.333, 13.399], [5.189, 3.599, 8.164], [1.366, 2.003, 8.942], [5.562, 2.706, 5.784], [6.621, 5.602, 11.531], [8.28, 10.356, 7.513], [7.437, 1.98, 12.474], [6.818, 10.139, 8.197], [4.544, 0.043, 5.394], [3.301, 3.409, 13.652], [4.558, 8.848, 11.576], [4.583, 8.643, 9.968], [9.55, 9.28, 9.63], [5.759, 1.071, 5.947], [3.595, 9.379, 7.544], [5.972, 5.681, 14.242], [8.39, 3.783, 10.725], [9.48, 6.137, 7.167], [3.059, 3.37, 15.231], [8.721, 3.647, 7.518], [3.735, 7.748, 5.535], [2.464, 6.695, 10.998], [0.486, 8.895, 5.91], [1.105, 2.11, 10.526], [8.455, 9.388, 11.975], [1.92, 6.02, 6.715], [4.563, 8.34, 8.348], [4.735, 2.767, 13.27], [1.916, 9.595, 5.466], [2.082, 2.544, 12.948], [0.292, 7.362, 5.341], [2.638, 5.136, 11.374], [8.2, 10.044, 15.64], [8.717, 0.44, 6.042], [3.476, 9.358, 5.916], [0.119, 4.393, 5.758], [10.071, 3.192, 6.753], [0.951, 2.942, 11.89], [9.642, 1.796, 6.04], [0.574, 0.648, 8.54], [1.575, 8.964, 9.904], [3.272, 4.875, 12.866], [5.282, 10.132, 12.368], [8.234, 5.179, 7.654], [8.959, 1.165, 10.522], [5.866, 0.78, 7.543], [6.62, 5.959, 21.163], [1.339, 5.836, 16.908], [4.872, 7.072, 20.872], [10.232, 7.264, 16.917], [6.619, 4.586, 22.635], [5.035, 4.591, 18.447], [1.373, 3.295, 22.263], [6.645, 8.568, 18.479], [3.122, 4.586, 22.634], [6.512, 0.591, 19.048], [8.372, 8.545, 22.259], [3.128, 1.789, 16.487], [1.374, 9.8, 20.676], [1.453, 0.551, 16.965], [8.413, 2.39, 14.539], [4.693, 5.771, 16.979], [3.12, 5.959, 21.161], [3.121, 9.836, 22.635], [10.122, 0.712, 21.159], [10.121, 4.588, 22.636], [3.122, 2.145, 22.69], [6.622, 7.395, 22.688], [1.482, 9.634, 18.443], [1.373, 4.55, 20.679], [3.114, 6.979, 16.925], [10.124, 5.905, 18.944], [6.966, 3.424, 18.083], [5.093, 7.555, 12.377], [8.13, 0.515, 17.063], [8.37, 4.55, 20.68], [8.372, 3.295, 22.263], [9.684, 7.012, 14.677], [10.122, 2.147, 22.687], [3.121, 7.395, 22.686], [4.872, 1.824, 20.873], [10.122, 7.398, 22.687], [3.496, 0.707, 14.839], [10.101, 8.452, 18.616], [8.835, 8.794, 16.484], [8.37, 9.8, 20.675], [10.151, 0.469, 18.982], [8.521, 5.845, 16.815], [1.725, 2.952, 17.601], [3.137, 0.309, 19.047], [8.371, 7.075, 20.872], [3.104, 5.421, 18.994], [6.638, 5.709, 19.1], [8.37, 4.747, 18.549], [3.332, 8.279, 18.455], [6.694, 2.124, 15.419], [10.465, 1.887, 17.509], [6.621, 0.709, 21.163], [6.74, 9.653, 15.102], [4.572, 2.716, 17.632], [10.121, 9.838, 22.629], [1.373, 8.545, 22.259], [4.871, 9.797, 20.678], [1.373, 1.827, 20.872], [8.366, 9.53, 18.556], [1.242, 4.632, 18.55], [4.872, 4.548, 20.677], [6.622, 2.145, 22.689], [6.622, 9.836, 22.634], [4.872, 8.543, 22.262], [4.908, 0.155, 16.887], [8.371, 1.826, 20.872], [3.121, 0.71, 21.163], [4.767, 9.762, 14.961], [1.371, 7.075, 20.871], [4.915, 9.548, 18.653], [10.121, 5.96, 21.163], [4.872, 3.294, 22.261], [9.568, 2.769, 16.052], [8.444, 4.279, 13.962], [6.362, 1.692, 17.321], [1.399, 8.356, 16.809], [3.03, 9.055, 12.019], [9.349, 7.737, 12.73], [9.958, 3.395, 18.728], [5.538, 1.569, 12.038], [9.96, 2.577, 12.487], [3.932, 8.146, 15.549], [9.045, 0.383, 14.591], [7.935, 5.88, 14.902]]}, "structure_after_r2SCAN": {"cell_angstrom": [10.5, 10.5, 28.0], "elements": "O O Si O O O O O O Si Si Si Si O O Si O Si O O O Si Si O O Si O O Si O O O O Si O Si Si O O Si O O O O O O O O Si O O O Si O O O O Si Si Si Si O Si Si O O O O O Si O O Hf O O Hf O Hf Hf O O O Hf Hf O O Hf O Hf O Hf O O O Hf O Hf O O O O O Hf O O O O O O O O O O O O O O O O Hf O O Hf Hf O O O Hf O O Hf Hf O O O Hf O O Hf Hf O Hf Hf Hf O O Sn O O Sn O Sn O O O Sn", "tags": "110010010100100011101110111010101001111001101001011001010110000100111010212121212121211122222212111112212222111211112111111211222211222212212122111111111111", "positions_angstrom": [[1.103, 4.512, 11.391], [3.48, 4.319, 10.167], [0.344, 5.976, 6.237], [9.718, 9.804, 5.426], [5.052, 2.102, 10.22], [4.152, 6.838, 7.924], [7.251, 0.693, 5.31], [9.133, 6.387, 11.291], [0.529, 8.757, 7.544], [8.652, 2.459, 11.368], [0.458, 9.596, 8.917], [3.5, 6.407, 6.497], [6.152, 6.488, 12.773], [6.832, 5.11, 6.787], [0.654, 3.058, 7.969], [5.507, 4.121, 6.656], [7.033, 10.207, 9.812], [8.52, 10.145, 10.516], [7.802, 5.725, 9.101], [6.113, 8.684, 7.93], [2.966, 2.171, 8.661], [4.155, 3.096, 9.306], [8.008, 5.435, 10.68], [4.323, 5.068, 6.04], [0.659, 8.194, 12.326], [1.836, 8.184, 11.28], [7.438, 7.392, 13.291], [5.189, 3.599, 8.164], [1.374, 1.997, 8.924], [5.562, 2.706, 5.784], [6.577, 5.628, 11.455], [8.28, 10.356, 7.513], [7.414, 2.027, 12.36], [6.818, 10.139, 8.197], [4.544, 0.043, 5.394], [3.273, 3.445, 13.602], [4.517, 8.866, 11.555], [4.561, 8.681, 9.952], [9.548, 9.291, 9.63], [5.759, 1.071, 5.947], [3.595, 9.379, 7.544], [5.958, 5.689, 14.162], [8.392, 3.842, 10.646], [9.48, 6.137, 7.167], [3.042, 3.475, 15.177], [8.721, 3.647, 7.518], [3.735, 7.748, 5.535], [2.454, 6.704, 10.935], [0.486, 8.895, 5.91], [1.142, 2.104, 10.51], [8.48, 9.504, 11.971], [1.92, 6.02, 6.715], [4.563, 8.34, 8.348], [4.696, 2.769, 13.217], [1.916, 9.595, 5.466], [2.035, 2.589, 12.929], [0.292, 7.362, 5.341], [2.612, 5.142, 11.301], [8.101, 10.205, 15.5], [8.717, 0.44, 6.042], [3.476, 9.358, 5.916], [0.119, 4.393, 5.758], [10.071, 3.192, 6.753], [0.931, 2.967, 11.845], [9.642, 1.796, 6.04], [0.574, 0.648, 8.54], [1.583, 8.981, 9.891], [3.268, 4.886, 12.776], [5.208, 10.168, 12.36], [8.234, 5.179, 7.654], [8.952, 1.219, 10.414], [5.866, 0.78, 7.543], [6.523, 6.219, 21.002], [1.249, 6.013, 16.753], [4.774, 7.333, 20.711], [10.137, 7.445, 16.81], [6.522, 4.846, 22.474], [4.954, 4.804, 18.294], [1.276, 3.556, 22.102], [6.54, 8.803, 18.352], [3.025, 4.846, 22.472], [6.432, 0.834, 18.887], [8.274, 8.806, 22.098], [3.051, 1.899, 16.448], [1.277, 10.061, 20.515], [1.314, 0.72, 16.827], [8.424, 2.526, 14.398], [4.604, 5.955, 16.818], [3.023, 6.219, 20.999], [3.023, 10.096, 22.474], [10.024, 0.973, 20.998], [10.024, 4.849, 22.474], [3.024, 2.406, 22.528], [6.524, 7.655, 22.526], [1.383, 9.826, 18.302], [1.275, 4.81, 20.518], [3.018, 7.157, 16.85], [10.037, 6.145, 18.771], [6.894, 3.645, 17.908], [5.04, 7.562, 12.328], [8.039, 0.706, 16.9], [8.272, 4.811, 20.519], [8.274, 3.555, 22.101], [9.629, 7.124, 14.593], [10.024, 2.407, 22.526], [3.023, 7.655, 22.524], [4.774, 2.084, 20.711], [10.024, 7.658, 22.526], [3.334, 0.812, 14.773], [10.004, 8.691, 18.483], [8.716, 8.953, 16.348], [8.272, 10.06, 20.514], [10.025, 0.706, 18.849], [8.448, 5.996, 16.674], [1.664, 3.127, 17.519], [3.042, 0.585, 18.847], [8.273, 7.335, 20.71], [3.007, 5.703, 18.818], [6.546, 5.93, 18.938], [8.278, 4.952, 18.42], [3.24, 8.528, 18.334], [6.694, 2.36, 15.263], [10.393, 2.099, 17.392], [6.524, 0.97, 21.001], [6.634, 9.86, 14.959], [4.513, 2.916, 17.524], [10.023, 10.099, 22.467], [1.275, 8.806, 22.098], [4.774, 10.057, 20.517], [1.275, 2.087, 20.711], [8.265, 9.763, 18.416], [1.156, 4.841, 18.394], [4.775, 4.808, 20.516], [6.525, 2.405, 22.527], [6.524, 10.096, 22.473], [4.774, 8.803, 22.1], [4.842, 0.381, 16.729], [8.274, 2.086, 20.71], [3.024, 0.97, 21.002], [4.65, 9.913, 14.802], [1.274, 7.335, 20.709], [4.826, 9.79, 18.502], [10.023, 6.221, 21.002], [4.775, 3.554, 22.1], [9.571, 2.965, 15.883], [8.462, 4.406, 13.749], [6.289, 1.916, 17.144], [1.302, 8.531, 16.696], [2.996, 9.058, 12.015], [9.31, 7.811, 12.668], [9.876, 3.627, 18.58], [5.523, 1.594, 11.992], [9.925, 2.603, 12.405], [3.865, 8.315, 15.473], [8.983, 0.515, 14.457], [7.911, 5.939, 14.775]]}, "run_times": ["melt and quench of 2 cells with the learned potential PET-MAD, 64 runs (156 atoms): 2,024 to 5,084 s each on 4 vCPUs (AMD EPYC, Intel Xeon).", "r²SCAN relaxation, 128 runs (156 atoms): 91 to 918 s each on 16 vCPUs (AMD EPYC, Intel Xeon).", "HSE06 single point, 4 runs (156 atoms): 401 to 711 s each on 16 vCPUs (AMD EPYC, Intel Xeon)."]}